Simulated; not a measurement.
{"subject": "Diffusion of B as an interstitial, or on a site beside an interstitial Si atom, at charge 0, along the Σ7 (321)[-111] symmetric tilt boundary of Si (diamond)", "series": ["Interstitials diffusing along the Σ7 (321)[-111] symmetric tilt boundary of Si (diamond), in which the moving element or its charge changes", "Diffusion of B as an interstitial, or on a site beside an interstitial Si atom, at charge 0, along grain boundaries of Si (diamond), in which the boundary changes"], "method": "Plane-wave PAW r²SCAN, at a cutoff of 300 eV, with no spin–orbit coupling, zero-point energy, tunnelling or entropy. The periodic cell has 252 sites and one defect, 12.2 Å from its images. Its size is fixed, as are the atoms at its second boundary, 15.3 Å away. The perfect crystal's cell has 216 sites, and meshes that are about as dense. A learned potential proposed the defect's forms and the hops between them, some of several atoms at once, within about 4.5 Å of the boundary. An optimiser of ours then relaxed on r²SCAN's forces the forms that might be lowest, and the forms and saddles of the lowest routes, aiming at 0.03 eV/Å, on 3 k-points and with a Gaussian smearing of 0.01 eV. For some lesser hop it found only a path that stays under the route's top, and no saddle. Hops in which atoms pass from site to site in a ring round the cell were left out. Each relaxed hop was traced from end to end, in steps that move no atom by more than about 0.7 Å, so a short one may have no points but its ends and its top. No frequencies were calculated. Each energy is a single point on 3 k-points, with a search for lower electronic states, extrapolated from a smearing of 0.01 eV. In the hybrids that search is the program's lighter one. The other methods are such single points on r²SCAN's deciding structures, on 3 k-points, scaled to their own volume of Si: HSE06 (300 eV, lengths × 0.999), DD-PBE0 (300 eV, lengths × 1.0024) and PBEsol (300 eV, lengths × 0.9978). Lengths, charges and moments are r²SCAN's. DD-PBE0 is a dielectric-dependent hybrid, whose share of exact exchange, 0.085, is one over r²SCAN's electronic permittivity of the host. Levels are means over the k-points, counted from the perfect crystal's valence edge. One with little share near the defect is the host's. A route is a chain of hops that carries B on without end, at least partly along the named direction, and its migration barrier is its highest point over that defect's lowest form. A guest and its vacancy or extra atom travel together, within about half the cell's width, so routes on which they part are left out. Each migration barrier counts from the lowest state in its own cell, so where the boundary binds the mover it can have a higher one than the crystal and still carry more.", "known_errors": "In random cases with a gap, a second search, twice as hard and on another potential, changed the easiest direction's value by 0.14 eV on average (10% of the mean value), and by over 0.1 eV in 2 of 12, and the other direction's by 0.05 eV on average (3% of the mean value), and by over 0.1 eV in 1 of 10. In tests, mostly of metals' grain boundaries, a new search in a cell of about twice the area changed the easiest direction's value by 0.15 eV on average (8% of the mean value), and by over 0.1 eV in 7 of 12, and the other direction's by 0.13 eV on average (6% of the mean value), and by over 0.1 eV in 3 of 11. One ordered boundary or interface at 0 K isn't a real one, which is more disordered and has many routes.", "lab_check": "Too few measurements could be compared to pass or fail our migration barriers in semiconductors. The mean error of r²SCAN was 1.39 eV for 5 activation energies of guests in polycrystalline Si, two of them of one guest (51% of their size, with 4 of ours too low). A dopant's measured one includes the cost of forming the defect that carries it, which a migration barrier doesn't. Counted instead from the dopant on its site, as we did only afterwards, As's two values are 30 and 33% too low.", "clean_boundary": {"method": "r²SCAN", "crystal": "diamond", "sigma": 7, "disorientation_deg": 38.21, "energy_J_m2": 0.729, "excess_volume_A": 0.06, "work_of_separation_J_m2": 2.62, "roomiest_hole_radius_A": 2.76, "roomiest_hole_radius_in_the_bulk_A": 2.36, "repeat_in_coincidence_cells": 1, "found_by": "A search of 673 trials on interatomic potentials, ranked by the learned PET-MAD, varied the grains' slide, the boundary's number of atoms and its repeat, at the crystal's composition. r²SCAN relaxed the lowest candidates, and this is the lowest of those that ended soundly, or the simplest that ties with it."}, "gap_of_the_perfect_crystal_eV": {"r²SCAN": 0.77, "HSE06": 1.13, "DD-PBE0": 0.99, "PBEsol": 0.47}, "doubts": ["Some of these results are doubtful; see the notes after them."], "in_the_perfect_crystal": [{"defect": "B as an interstitial, or on a site beside an interstitial Si atom", "searched": {"PET-MAD": {"starts": 104, "forms": 9, "paths": 348}, "r²SCAN": {"forms": 4, "paths": 3, "further_tops_looked_at": 17}}, "forms": [{"form": "A", "B": {"neighbours_A": {"Si": [2.02, 2.09, 2.24, 2.25, 2.25]}, "next_atom_beyond_those_A": 3.74, "Voronoi_volume_A3": 14.6, "from_the_nearest_Si_site_A": 0.06, "Bader_charge_e": -1.57, "moment_muB": 0.0}, "Si_atom_farthest_off_a_site": {"neighbours_A": {"B": [2.02]}, "next_atom_beyond_those_A": 2.5, "Voronoi_volume_A3": 14.7, "from_the_nearest_Si_site_A": 1.96}, "B_to_that_A": 2.02, "host_atoms_well_off_their_sites": 1, "levels": {"r²SCAN": {"highest_filled": {"eV": 0.93, "share_near_the_defect": 0.15}, "lowest_empty": {"eV": 1.0, "share_near_the_defect": 0.19}}, "HSE06": {"highest_filled": {"eV": 1.29, "share_near_the_defect": 0.16}, "lowest_empty": {"eV": 1.36, "share_near_the_defect": 0.18}}}, "over_the_lowest_form_eV": {"r²SCAN": 0.0}}, {"form": "B", "B": {"neighbours_A": {"Si": [1.85, 1.94, 1.94]}, "next_atom_beyond_those_A": 3.24, "Voronoi_volume_A3": 16.5, "from_the_nearest_Si_site_A": 1.16, "Bader_charge_e": -2.13, "moment_muB": 0.32}, "levels": {"r²SCAN": {"highest_filled": {"eV": 0.52, "share_near_the_defect": 0.42}, "lowest_empty": {"eV": 0.77, "share_near_the_defect": 0.3}, "cell_moment_muB": 1.0}}, "over_the_lowest_form_eV": {"r²SCAN": 0.09}}, {"form": "C", "B": {"neighbours_A": {"Si": [2.19, 2.19, 2.19, 2.31, 2.31, 2.31]}, "next_atom_beyond_those_A": 3.33, "Voronoi_volume_A3": 14.3, "from_the_nearest_Si_site_A": 2.23, "Bader_charge_e": -0.76, "moment_muB": 0.28}, "levels": {"r²SCAN": {"highest_filled": {"eV": 0.09, "share_near_the_defect": 0.41}, "lowest_empty": {"eV": 0.71, "share_near_the_defect": 0.33}, "cell_moment_muB": 1.0}}, "over_the_lowest_form_eV": {"r²SCAN": 0.19}}], "main_hops": [{"hop": 1, "between_forms": ["B", "A"], "atoms_that_move_A": [["Si", 1.66], ["B", 1.13]], "B_at_the_top": {"neighbours_A": {"Si": [1.92, 1.97, 2.04]}, "next_atom_beyond_those_A": 2.77, "Voronoi_volume_A3": 17.5, "Bader_charge_e": -1.81, "moment_muB": 0.12}, "levels": {"r²SCAN": {"highest_filled": {"eV": 0.24, "share_near_the_defect": 0.54}, "lowest_empty": {"eV": 0.6, "share_near_the_defect": 0.49}, "cell_moment_muB": 1.0}}, "top_over_its_two_ends_eV": {"r²SCAN": [0.11, 0.2]}, "top_over_the_lowest_form_eV": {"r²SCAN": 0.2}}, {"hop": 2, "between_forms": ["B", "C"], "atoms_that_move_A": [["B", 1.37]], "B_at_the_top": {"neighbours_A": {"Si": [1.98, 2.01, 2.01]}, "next_atom_beyond_those_A": 2.58, "Voronoi_volume_A3": 14.7, "moment_muB": 0.3}, "levels": {"r²SCAN": {"highest_filled": {"eV": 0.08, "share_near_the_defect": 0.49}, "lowest_empty": {"eV": 0.77, "share_near_the_defect": 0.31}, "cell_moment_muB": 1.0}, "HSE06": {"highest_filled": {"eV": 0.22, "share_near_the_defect": 0.51}, "lowest_empty": {"eV": 1.11, "share_near_the_defect": 0.33}, "cell_moment_muB": 1.0}}, "top_over_its_two_ends_eV": {"r²SCAN": [0.18, 0.08]}, "top_over_the_lowest_form_eV": {"r²SCAN": 0.27}}], "lowest_route_in_any_direction": {"hops_in_a_repeat": 4, "repeat_A": 3.85, "highest_hop": 2, "migration_barrier_eV": {"r²SCAN": 0.27, "HSE06": 0.32, "DD-PBE0": 0.39, "PBEsol": 0.73}}}], "at_the_boundary": [{"defect": "B as an interstitial, or on a site beside an interstitial Si atom", "searched": {"PET-MAD": {"starts": 328, "forms": 187, "paths": 515}, "r²SCAN": {"forms": 18, "paths": 14, "further_tops_looked_at": 33}}, "forms": [{"form": "A", "B": {"height_A": 1.94, "neighbours_A": {"Si": [1.93, 2.01, 2.03, 2.07]}, "next_atom_beyond_those_A": 3.57, "Voronoi_volume_A3": 13.8, "from_the_nearest_Si_site_A": 0.68, "moment_muB": 0.0}, "Si_atom_farthest_off_a_site": {"height_A": 0.35, "neighbours_A": {"B": [1.93], "Si": [2.29, 2.35]}, "next_atom_beyond_those_A": 2.83, "Voronoi_volume_A3": 21.0, "from_the_nearest_Si_site_A": 1.34}, "B_to_that_A": 1.93, "host_atoms_well_off_their_sites": 2, "levels": {"r²SCAN": {"highest_filled": {"eV": -0.03, "share_near_the_defect": 0.09}, "lowest_empty": {"eV": 0.57, "share_near_the_defect": 0.47}, "cell_moment_muB": 1.0}, "HSE06": {"highest_filled": {"eV": 0.04, "share_near_the_defect": 0.09}, "lowest_empty": {"eV": 0.94, "share_near_the_defect": 0.47}, "cell_moment_muB": 1.0}}, "over_the_lowest_form_eV": {"r²SCAN": 0.0}}, {"form": "B", "B": {"height_A": 1.15, "neighbours_A": {"Si": [1.95, 2.0, 2.02, 2.06]}, "next_atom_beyond_those_A": 3.36, "Voronoi_volume_A3": 14.1, "from_the_nearest_Si_site_A": 0.29, "moment_muB": 0.03}, "Si_atom_farthest_off_a_site": {"height_A": 0.23, "neighbours_A": {"Si": [2.31, 2.36, 2.42]}, "next_atom_beyond_those_A": 2.98, "Voronoi_volume_A3": 21.3, "from_the_nearest_Si_site_A": 1.42}, "B_to_that_A": 4.04, "host_atoms_well_off_their_sites": 2, "levels": {"r²SCAN": {"highest_filled": {"eV": 0.09, "share_near_the_defect": 0.5}, "lowest_empty": {"eV": 0.51, "share_near_the_defect": 0.52}, "cell_moment_muB": 1.0}}, "over_the_lowest_form_eV": {"r²SCAN": 1.13}}, {"form": "C", "B": {"height_A": 0.84, "neighbours_A": {"Si": [1.97, 1.99, 2.0, 2.04]}, "next_atom_beyond_those_A": 3.2, "Voronoi_volume_A3": 13.8, "from_the_nearest_Si_site_A": 1.0, "moment_muB": 0.01}, "Si_atom_farthest_off_a_site": {"height_A": 0.44, "neighbours_A": {"B": [1.97], "Si": [2.23, 2.3]}, "next_atom_beyond_those_A": 2.71, "Voronoi_volume_A3": 20.2, "from_the_nearest_Si_site_A": 1.58}, "B_to_that_A": 1.97, "host_atoms_well_off_their_sites": 3, "levels": {"r²SCAN": {"highest_filled": {"eV": -0.09, "share_near_the_defect": 0.34}, "lowest_empty": {"eV": 0.42, "share_near_the_defect": 0.46}, "cell_moment_muB": 1.0}}, "over_the_lowest_form_eV": {"r²SCAN": 1.26}}, {"form": "D", "B": {"height_A": 1.79, "neighbours_A": {"Si": [1.9, 1.97, 2.02, 2.09]}, "next_atom_beyond_those_A": 3.1, "Voronoi_volume_A3": 13.1, "from_the_nearest_Si_site_A": 1.36, "moment_muB": 0.05}, "host_atoms_well_off_their_sites": 2, "levels": {"r²SCAN": {"highest_filled": {"eV": 0.11, "share_near_the_defect": 0.44}, "lowest_empty": {"eV": 0.63, "share_near_the_defect": 0.44}, "cell_moment_muB": 1.0}}, "over_the_lowest_form_eV": {"r²SCAN": 1.54}}], "main_hops": [{"hop": 1, "between_forms": ["A", "D"], "atoms_that_move_A": [["B", 1.34], ["Si", 1.22], ["Si", 1.15]], "B_at_the_top": {"height_A": 1.82, "neighbours_A": {"Si": [1.87, 2.04, 2.06]}, "next_atom_beyond_those_A": 2.57, "Voronoi_volume_A3": 14.2, "moment_muB": 0.21}, "levels": {"r²SCAN": {"highest_filled": {"eV": 0.15, "share_near_the_defect": 0.55}, "lowest_empty": {"eV": 0.69, "share_near_the_defect": 0.5}, "cell_moment_muB": 1.0}}, "top_over_its_two_ends_eV": {"r²SCAN": [2.17, 0.63]}, "top_over_the_lowest_form_eV": {"r²SCAN": 2.17}}, {"hop": 2, "between_forms": ["C", "B"], "atoms_that_move_A": [["Si", 2.23], ["Si", 2.2], ["Si", 1.37], ["Si", 0.93]], "Si_at_the_top": {"height_A": 0.73, "neighbours_A": {"B": [1.99], "Si": [2.23, 2.4, 2.41, 2.58, 2.7]}, "next_atom_beyond_those_A": 3.03, "Voronoi_volume_A3": 17.2, "moment_muB": 0.11}, "levels": {"r²SCAN": {"highest_filled": {"eV": 0.41, "share_near_the_defect": 0.58}, "lowest_empty": {"eV": 0.73, "share_near_the_defect": 0.53}, "cell_moment_muB": 1.0}, "HSE06": {"highest_filled": {"eV": 0.58, "share_near_the_defect": 0.6}, "lowest_empty": {"eV": 1.08, "share_near_the_defect": 0.53}, "cell_moment_muB": 1.0}}, "top_over_its_two_ends_eV": {"r²SCAN": [1.01, 1.14]}, "top_over_the_lowest_form_eV": {"r²SCAN": 2.27}}], "lowest_route_along_[-111]": {"hops_in_a_repeat": 11, "repeat_A": {"[-111]": 6.29, "[1-45]": 5.88}, "highest_hop": 2, "migration_barrier_eV": {"r²SCAN": 2.27, "HSE06": 2.28, "DD-PBE0": 2.07, "PBEsol": 1.83}}, "lowest_route_along_[1-45]": {"hops_in_a_repeat": 11, "repeat_A": {"[-111]": 6.29, "[1-45]": 5.88}, "highest_hop": 2, "migration_barrier_eV": {"r²SCAN": 2.27, "HSE06": 2.28, "DD-PBE0": 2.07, "PBEsol": 1.83}}}], "result": {"in the perfect crystal": {"migration_barrier_eV": {"r²SCAN": 0.27, "HSE06": 0.32, "DD-PBE0": 0.39, "PBEsol": 0.73}}, "along [-111]": {"migration_barrier_eV": {"r²SCAN": 2.27, "HSE06": 2.28, "DD-PBE0": 2.07, "PBEsol": 1.83}}, "along [1-45]": {"migration_barrier_eV": {"r²SCAN": 2.27, "HSE06": 2.28, "DD-PBE0": 2.07, "PBEsol": 1.83}}, "segregation_energy_eV_negative_if_bound": {"r²SCAN": -2.77, "HSE06": -2.85, "DD-PBE0": -2.54, "PBEsol": -1.91}, "easiest_top_over_the_lowest_state_in_the_perfect_crystal_eV": {"r²SCAN": -0.5, "HSE06": -0.57, "DD-PBE0": -0.48, "PBEsol": -0.08}, "easiest_direction_less_the_perfect_crystal_eV": {"r²SCAN": 2.0, "HSE06": 1.96, "DD-PBE0": 1.68, "PBEsol": 1.1}, "agreement": "The methods agree on the sign. In r²SCAN, HSE06, DD-PBE0 and PBEsol the migration barrier is higher along the boundary. They span 0.90 eV, or 45% of the largest.", "with_the_segregation_energy_counted": {"about": "That difference plus the segregation energy is the change in the activation energy of the flux that this defect carries, while it's dilute and in equilibrium with the perfect crystal. A strongly bound one soon fills its sites, and then gains less. Another defect may carry more.", "easiest_direction_less_the_perfect_crystal_eV": {"r²SCAN": -0.77, "HSE06": -0.89, "DD-PBE0": -0.87, "PBEsol": -0.81}, "agreement": "The methods agree on the sign. In r²SCAN, HSE06, DD-PBE0 and PBEsol that flux has a lower activation energy along the boundary. They span 0.12 eV, or 13% of the largest."}, "log10_rates": {"about": "The common logarithm of (kT/h) exp(−E/kT), per second, with that migration barrier as E. The prefactor is assumed, and entropies and correlation are left out, so it may be off by a few powers of ten. It's for a defect that is already there.", "at_400_C": {"easiest direction": {"r²SCAN": -3.8, "HSE06": -3.9, "DD-PBE0": -2.4, "PBEsol": -0.6, "spread": 3.3}, "perfect crystal": {"r²SCAN": 11.1, "HSE06": 10.8, "DD-PBE0": 10.2, "PBEsol": 7.7, "spread": 3.4}}, "at_1000_C": {"easiest direction": {"r²SCAN": 4.4, "HSE06": 4.4, "DD-PBE0": 5.2, "PBEsol": 6.2, "spread": 1.8}, "perfect crystal": {"r²SCAN": 12.4, "HSE06": 12.2, "DD-PBE0": 11.9, "PBEsol": 10.5, "spread": 1.9}}}}, "structures": {"of": "B as an interstitial, or on a site beside an interstitial Si atom, at the boundary, relaxed in r²SCAN", "cell_A": [[12.5729, -5.8805, 0.0], [3.1432, 11.7609, 0.0], [0.0, 0.0, 30.6674]], "boundary_at_z_A": 15.33, "symbols": "Si Si Si Si Si Si Si Si Si Si Si Si Si Si Si Si Si Si Si Si Si Si Si Si Si Si Si Si Si Si Si Si Si Si Si Si Si Si Si Si Si Si Si Si Si Si Si Si Si Si Si Si Si Si Si Si Si Si Si Si Si Si Si Si Si Si Si Si Si Si Si Si Si Si Si Si Si Si Si Si Si Si Si Si Si Si Si Si Si Si Si Si Si Si Si Si Si Si Si Si Si Si Si Si Si Si Si Si Si Si Si Si Si Si Si Si Si Si Si Si Si Si Si Si Si Si Si Si Si Si Si Si Si Si Si Si Si Si Si Si Si Si Si Si Si Si Si Si Si Si Si Si Si Si Si Si Si Si Si Si Si Si Si Si Si Si Si Si Si Si Si Si Si Si Si Si Si Si Si Si Si Si Si Si Si Si Si Si Si Si Si Si Si Si Si Si Si Si Si Si Si Si Si Si Si Si Si Si Si Si Si Si Si Si Si Si Si Si Si Si Si Si Si Si Si Si Si Si Si Si Si Si Si Si Si Si Si Si Si Si Si Si Si Si Si Si Si Si Si Si Si Si B", "lowest_form_A": [[3.54, 4.11, 0.16], [2.74, 6.13, 0.96], [0.42, 6.31, 1.09], [0.44, 2.55, 1.24], [-0.37, 8.4, 1.69], [2.58, 3.0, 29.02], [0.3, 2.9, 29.39], [0.38, 6.83, 29.52], [2.65, 7.54, 29.79], [2.7, 9.84, 30.5], [12.96, 4.11, 0.16], [12.17, 6.13, 0.96], [9.85, 6.31, 1.09], [9.87, 2.55, 1.24], [9.06, 8.4, 1.69], [12.01, 3.0, 29.02], [9.72, 2.9, 29.39], [9.81, 6.83, 29.52], [12.08, 7.54, 29.79], [12.13, 9.84, 30.5], [9.82, 9.99, 0.16], [9.02, 12.01, 0.96], [6.7, 12.19, 1.09], [6.73, 8.43, 1.24], [5.92, 14.28, 1.69], [8.86, 8.88, 29.02], [6.58, 8.78, 29.39], [6.67, 12.71, 29.52], [8.94, 13.42, 29.79], [8.99, 15.72, 30.5], [3.51, 10.38, 2.03], [-0.45, 4.5, 2.21], [-0.32, 0.8, 2.72], [3.65, 6.7, 2.99], [2.76, 8.79, 3.6], [0.42, 8.82, 3.81], [0.42, 4.99, 4.37], [2.79, 5.04, 4.43], [0.44, 1.22, 4.97], [-0.37, 7.08, 5.14], [3.58, 9.22, 5.76], [-0.35, 3.3, 5.8], [2.79, 11.32, 6.47], [3.58, 5.45, 6.58], [2.78, 7.56, 7.22], [0.43, 7.51, 7.31], [0.44, 3.72, 7.98], [2.79, 3.73, 7.98], [-2.71, 5.83, 8.71], [-0.36, 5.8, 8.73], [-0.35, 2.04, 9.42], [3.56, 7.97, 9.38], [3.58, 4.14, 10.15], [2.76, 10.07, 10.1], [2.79, 6.26, 10.79], [0.44, 6.21, 10.91], [-0.31, 8.34, 11.58], [0.43, 2.4, 11.61], [-0.4, 4.49, 12.34], [3.5, 10.33, 12.32], [3.52, 6.88, 12.9], [-0.32, 0.75, 13.15], [0.79, 8.75, 13.61], [3.66, 9.38, 14.98], [2.76, 5.03, 14.13], [0.51, 4.2, 14.45], [0.45, 1.87, 15.15], [-0.25, 7.67, 15.43], [0.42, 5.62, 16.28], [2.74, 5.49, 16.4], [2.66, 9.36, 17.05], [3.52, 3.38, 17.0], [-0.35, 1.4, 17.4], [3.58, 7.25, 17.63], [3.5, 11.09, 18.35], [-0.5, 5.08, 18.32], [0.39, 3.0, 18.96], [2.74, 2.96, 19.14], [2.71, 6.76, 19.77], [0.34, 6.72, 19.8], [2.7, 10.59, 20.51], [3.52, 4.67, 20.52], [-0.42, 2.55, 21.14], [3.5, 8.47, 21.18], [0.37, 0.49, 21.96], [-0.43, 6.31, 21.96], [0.37, 4.2, 22.63], [2.72, 4.24, 22.69], [2.71, 8.03, 23.36], [0.36, 8.01, 23.37], [5.87, 5.93, 24.07], [3.5, 5.95, 24.11], [3.51, 9.72, 24.79], [-0.42, 3.77, 24.79], [-0.42, 7.57, 25.55], [0.38, 1.71, 25.63], [0.35, 5.43, 26.25], [2.7, 5.52, 26.28], [3.51, 3.42, 26.93], [2.74, 9.3, 26.95], [3.56, 7.22, 27.69], [-0.41, 1.27, 27.84], [-0.45, 4.96, 28.42], [3.48, 10.91, 28.52], [12.94, 10.38, 2.04], [8.98, 4.5, 2.21], [9.11, 0.8, 2.73], [13.08, 6.7, 2.98], [12.19, 8.79, 3.61], [9.85, 8.82, 3.81], [9.85, 4.99, 4.36], [12.22, 5.05, 4.43], [9.87, 1.22, 4.99], [9.07, 7.08, 5.15], [13.01, 9.22, 5.78], [9.08, 3.3, 5.79], [12.22, 11.31, 6.5], [13.01, 5.46, 6.59], [12.22, 7.57, 7.27], [9.86, 7.52, 7.32], [9.86, 3.72, 7.97], [12.21, 3.76, 8.0], [6.72, 5.83, 8.72], [9.08, 5.81, 8.74], [9.08, 2.04, 9.41], [13.01, 7.99, 9.44], [13.0, 4.18, 10.16], [12.21, 10.07, 10.24], [12.25, 6.32, 10.89], [9.89, 6.23, 10.92], [9.07, 8.33, 11.55], [9.9, 2.48, 11.56], [9.05, 4.54, 12.33], [12.98, 10.48, 12.47], [13.03, 6.8, 13.07], [9.2, 0.89, 13.14], [9.91, 8.79, 13.66], [12.22, 8.86, 14.04], [12.3, 4.88, 14.16], [10.02, 4.22, 14.42], [9.99, 1.92, 15.14], [8.96, 7.69, 15.48], [9.83, 5.65, 16.23], [12.17, 5.48, 16.39], [12.13, 9.21, 16.56], [12.89, 3.37, 17.06], [9.07, 1.37, 17.33], [13.03, 7.26, 17.55], [12.89, 10.96, 18.06], [8.95, 5.07, 18.29], [9.78, 2.96, 18.95], [12.12, 2.94, 19.18], [12.16, 6.78, 19.71], [9.79, 6.71, 19.76], [12.14, 10.55, 20.33], [12.93, 4.69, 20.51], [9.0, 2.54, 21.13], [12.93, 8.47, 21.14], [9.79, 0.45, 21.85], [9.01, 6.3, 21.93], [9.8, 4.2, 22.62], [12.15, 4.25, 22.68], [12.15, 8.04, 23.33], [9.79, 8.0, 23.36], [15.29, 5.95, 24.13], [12.93, 5.96, 24.11], [12.94, 9.72, 24.77], [9.01, 3.76, 24.78], [9.01, 7.57, 25.54], [9.81, 1.69, 25.59], [9.77, 5.42, 26.24], [12.13, 5.53, 26.28], [12.94, 3.43, 26.92], [12.16, 9.31, 26.94], [12.98, 7.23, 27.69], [9.02, 1.27, 27.82], [8.98, 4.96, 28.42], [12.91, 10.91, 28.51], [9.79, 16.26, 2.04], [5.84, 10.38, 2.2], [5.97, 6.68, 2.73], [9.93, 12.58, 2.99], [9.05, 14.67, 3.61], [6.7, 14.7, 3.81], [6.7, 10.86, 4.36], [9.07, 10.93, 4.44], [6.73, 7.1, 5.0], [5.92, 12.94, 5.15], [9.86, 15.11, 5.78], [5.94, 9.18, 5.8], [9.08, 17.2, 6.51], [9.86, 11.34, 6.59], [9.08, 13.45, 7.26], [6.72, 13.37, 7.32], [6.72, 9.6, 8.0], [9.08, 9.64, 8.02], [3.59, 11.73, 8.66], [5.95, 11.69, 8.78], [5.92, 7.92, 9.44], [9.87, 13.87, 9.43], [9.86, 10.08, 10.2], [9.07, 15.94, 10.24], [9.11, 12.22, 10.92], [6.75, 12.1, 11.0], [5.94, 14.21, 11.59], [6.71, 8.32, 11.61], [5.88, 10.37, 12.39], [9.85, 16.39, 12.47], [10.01, 12.78, 13.05], [5.89, 6.73, 13.15], [6.86, 14.7, 13.68], [9.15, 14.77, 14.05], [9.21, 10.95, 14.13], [5.93, 9.92, 14.73], [6.62, 7.69, 15.22], [5.91, 13.54, 15.47], [6.66, 11.48, 16.27], [8.98, 11.3, 16.36], [9.0, 15.1, 16.56], [9.79, 9.23, 17.01], [5.91, 7.21, 17.44], [9.86, 13.12, 17.49], [9.76, 16.81, 18.11], [5.83, 10.98, 18.37], [6.67, 8.85, 18.97], [9.02, 8.82, 19.14], [9.04, 12.66, 19.7], [6.68, 12.62, 19.81], [9.0, 16.41, 20.36], [9.8, 10.56, 20.49], [5.86, 8.42, 21.14], [9.79, 14.33, 21.16], [6.65, 6.33, 21.86], [5.87, 12.19, 21.96], [6.66, 10.08, 22.62], [9.01, 10.13, 22.66], [9.0, 13.91, 23.34], [6.65, 13.88, 23.39], [12.15, 11.81, 24.07], [9.79, 11.82, 24.1], [9.8, 15.59, 24.77], [5.87, 9.64, 24.79], [5.87, 13.44, 25.56], [6.66, 7.57, 25.59], [6.63, 11.3, 26.25], [8.99, 11.4, 26.27], [9.8, 9.3, 26.92], [9.02, 15.19, 26.95], [9.84, 13.1, 27.68], [5.88, 7.15, 27.82], [5.84, 10.84, 28.42], [9.77, 16.79, 28.51], [2.79, 8.71, 13.4]], "top_of_the_easiest_route_A": [[3.54, 4.11, 0.16], [2.74, 6.13, 0.96], [0.42, 6.31, 1.09], [0.44, 2.55, 1.24], [-0.37, 8.4, 1.69], [2.58, 3.0, 29.02], [0.3, 2.9, 29.39], [0.38, 6.83, 29.52], [2.65, 7.54, 29.79], [2.7, 9.84, 30.5], [12.96, 4.11, 0.16], [12.17, 6.13, 0.96], [9.85, 6.31, 1.09], [9.87, 2.55, 1.24], [9.06, 8.4, 1.69], [12.01, 3.0, 29.02], [9.72, 2.9, 29.39], [9.81, 6.83, 29.52], [12.08, 7.54, 29.79], [12.13, 9.84, 30.5], [9.82, 9.99, 0.16], [9.02, 12.01, 0.96], [6.7, 12.19, 1.09], [6.73, 8.43, 1.24], [5.92, 14.28, 1.69], [8.86, 8.88, 29.02], [6.58, 8.78, 29.39], [6.67, 12.71, 29.52], [8.94, 13.42, 29.79], [8.99, 15.72, 30.5], [3.51, 10.38, 2.04], [-0.45, 4.5, 2.21], [-0.32, 0.8, 2.74], [3.64, 6.7, 2.99], [2.76, 8.79, 3.63], [0.41, 8.82, 3.81], [0.42, 5.0, 4.37], [2.78, 5.06, 4.44], [0.44, 1.22, 5.0], [-0.36, 7.08, 5.17], [3.57, 9.22, 5.8], [-0.35, 3.31, 5.8], [2.79, 11.32, 6.51], [3.57, 5.47, 6.6], [2.79, 7.57, 7.31], [0.44, 7.52, 7.34], [0.44, 3.73, 7.98], [2.79, 3.78, 8.03], [-2.69, 5.84, 8.72], [-0.33, 5.81, 8.78], [-0.43, 2.03, 9.35], [3.58, 7.98, 9.49], [3.57, 4.24, 10.2], [2.79, 10.06, 10.24], [2.85, 6.34, 11.02], [0.48, 6.2, 10.98], [-0.32, 8.32, 11.59], [0.3, 2.4, 11.51], [-0.48, 4.46, 12.32], [3.57, 10.43, 12.47], [3.78, 6.72, 13.21], [-0.32, 0.78, 13.14], [0.61, 8.73, 13.68], [2.91, 8.79, 14.07], [0.08, 3.95, 14.53], [0.41, 1.73, 15.21], [-0.38, 7.6, 15.45], [0.45, 5.55, 16.17], [2.78, 5.45, 16.22], [2.71, 9.19, 16.57], [3.47, 3.42, 17.16], [-0.38, 1.27, 17.43], [3.56, 7.21, 17.5], [3.47, 10.89, 18.1], [-0.44, 5.04, 18.26], [0.34, 2.93, 18.95], [2.67, 2.93, 19.25], [2.73, 6.75, 19.69], [0.37, 6.68, 19.76], [2.72, 10.51, 20.36], [3.5, 4.68, 20.53], [-0.45, 2.52, 21.13], [3.5, 8.43, 21.14], [0.36, 0.43, 21.85], [-0.42, 6.28, 21.92], [0.36, 4.17, 22.61], [2.72, 4.24, 22.7], [2.72, 8.02, 23.33], [0.36, 7.98, 23.35], [5.86, 5.92, 24.08], [3.5, 5.94, 24.11], [3.51, 9.7, 24.76], [-0.42, 3.75, 24.78], [-0.42, 7.56, 25.53], [0.38, 1.68, 25.59], [0.34, 5.42, 26.24], [2.7, 5.52, 26.28], [3.51, 3.42, 26.92], [2.74, 9.3, 26.94], [3.56, 7.22, 27.69], [-0.41, 1.27, 27.82], [-0.45, 4.96, 28.42], [3.48, 10.9, 28.51], [12.94, 10.39, 2.04], [8.98, 4.5, 2.21], [9.12, 0.8, 2.73], [13.08, 6.7, 2.99], [12.19, 8.8, 3.61], [9.84, 8.83, 3.81], [9.84, 5.0, 4.36], [12.21, 5.05, 4.44], [9.87, 1.22, 5.0], [9.05, 7.09, 5.14], [13.0, 9.23, 5.78], [9.08, 3.31, 5.8], [12.22, 11.32, 6.51], [13.0, 5.46, 6.6], [12.18, 7.57, 7.24], [9.83, 7.53, 7.3], [9.87, 3.73, 7.98], [12.22, 3.76, 8.02], [6.72, 5.85, 8.72], [9.08, 5.82, 8.74], [9.08, 2.05, 9.42], [12.95, 8.01, 9.4], [13.02, 4.18, 10.2], [12.18, 10.09, 10.2], [12.27, 6.34, 10.89], [9.92, 6.26, 10.9], [9.13, 8.36, 11.56], [9.88, 2.45, 11.58], [9.1, 4.55, 12.3], [12.94, 10.47, 12.43], [13.04, 6.78, 13.08], [9.14, 0.84, 13.14], [10.02, 8.75, 13.68], [12.3, 8.84, 14.04], [12.22, 4.91, 14.17], [9.94, 4.21, 14.43], [9.88, 1.91, 15.14], [9.07, 7.66, 15.5], [9.83, 5.61, 16.27], [12.15, 5.41, 16.42], [12.16, 9.2, 16.56], [12.94, 3.3, 17.0], [9.09, 1.37, 17.35], [13.01, 7.22, 17.54], [12.94, 10.95, 18.04], [8.93, 5.05, 18.32], [9.82, 2.96, 18.94], [12.17, 2.91, 19.13], [12.16, 6.75, 19.71], [9.79, 6.7, 19.77], [12.16, 10.53, 20.31], [12.95, 4.66, 20.48], [9.01, 2.52, 21.12], [12.92, 8.44, 21.14], [9.79, 0.43, 21.84], [9.01, 6.29, 21.94], [9.8, 4.18, 22.61], [12.16, 4.23, 22.66], [12.14, 8.02, 23.33], [9.79, 7.99, 23.36], [15.29, 5.92, 24.06], [12.93, 5.93, 24.08], [12.94, 9.7, 24.77], [9.01, 3.75, 24.78], [9.01, 7.56, 25.54], [9.81, 1.68, 25.58], [9.78, 5.42, 26.24], [12.14, 5.52, 26.26], [12.94, 3.42, 26.92], [12.16, 9.3, 26.94], [12.98, 7.22, 27.68], [9.02, 1.27, 27.82], [8.98, 4.96, 28.42], [12.91, 10.9, 28.51], [9.79, 16.27, 2.04], [5.84, 10.38, 2.21], [5.96, 6.69, 2.74], [9.93, 12.59, 2.99], [9.05, 14.68, 3.62], [6.7, 14.71, 3.81], [6.7, 10.88, 4.38], [9.07, 10.94, 4.44], [6.71, 7.12, 5.0], [5.92, 12.97, 5.17], [9.86, 15.12, 5.78], [5.93, 9.22, 5.83], [9.07, 17.21, 6.51], [9.86, 11.36, 6.6], [9.07, 13.47, 7.27], [6.72, 13.42, 7.34], [6.7, 9.66, 8.03], [9.05, 9.65, 8.0], [3.57, 11.71, 8.72], [5.93, 11.77, 8.84], [5.94, 7.95, 9.44], [9.86, 13.9, 9.44], [9.84, 10.1, 10.16], [9.06, 15.97, 10.24], [9.07, 12.24, 10.88], [6.71, 12.23, 11.06], [5.77, 14.37, 11.61], [6.79, 8.39, 11.57], [5.9, 10.43, 12.36], [9.94, 16.42, 12.42], [9.94, 12.62, 13.01], [6.09, 6.8, 13.14], [5.35, 15.58, 13.58], [9.59, 14.71, 14.02], [9.08, 10.81, 14.18], [6.8, 10.12, 14.47], [6.77, 7.82, 15.18], [5.9, 13.64, 15.56], [6.73, 11.57, 16.27], [9.04, 11.34, 16.42], [8.98, 15.12, 16.7], [9.83, 9.24, 17.02], [5.9, 7.26, 17.36], [9.9, 13.13, 17.56], [9.74, 16.88, 18.13], [5.8, 10.96, 18.3], [6.67, 8.85, 18.93], [9.02, 8.8, 19.13], [9.02, 12.64, 19.71], [6.65, 12.59, 19.78], [8.99, 16.42, 20.37], [9.81, 10.55, 20.48], [5.86, 8.41, 21.11], [9.79, 14.33, 21.15], [6.65, 6.32, 21.86], [5.87, 12.17, 21.94], [6.66, 10.06, 22.61], [9.02, 10.11, 22.66], [9.0, 13.9, 23.33], [6.65, 13.87, 23.36], [12.15, 11.8, 24.06], [9.79, 11.82, 24.09], [9.8, 15.59, 24.77], [5.87, 9.63, 24.78], [5.87, 13.44, 25.54], [6.66, 7.56, 25.6], [6.63, 11.3, 26.24], [8.99, 11.4, 26.27], [9.79, 9.3, 26.92], [9.02, 15.18, 26.94], [9.84, 13.1, 27.68], [5.88, 7.15, 27.82], [5.84, 10.84, 28.42], [9.77, 16.78, 28.51], [4.35, 3.42, 14.6], [3.42, 5.16, 14.37]]}, "notes_on_the_results": {"doubts": ["For B as an interstitial, or on a site beside an interstitial Si atom, in the perfect crystal: in r²SCAN, HSE06, DD-PBE0 and PBEsol, its lowest form has a filled level above the crystal's conduction edge, so the defect's own charge there may not be the cell's.", "For B as an interstitial, or on a site beside an interstitial Si atom, in the perfect crystal: in DD-PBE0, the program doubts its electronic state at its lowest form."]}, "run_times": ["search for forms and paths on the learned potential PET-MAD (253 atoms): 11,281 s on 16 vCPUs (Intel Xeon 6975P-C).", "r²SCAN relaxations of forms, paths and saddles in the DFT code, 17 runs (253 atoms): 11 to 198 s each on one H100.", "search for forms and paths on the learned potential PET-MAD, 23 runs (217 to 253 atoms): 4 to 11,876 s each on 8 vCPUs (AMD EPYC, AMD EPYC 9755, Intel Xeon).", "force constants on the learned potential PET-MAD, from which DFT's optimiser starts, 6 runs (253 atoms): 141 to 294 s each on 8 vCPUs (AMD EPYC 9755).", "r²SCAN single point, with a search for lower electronic states, in the DFT code, 12 runs (216 to 253 atoms): 214 to 1,706 s each on 8 vCPUs (AMD EPYC, AMD EPYC 9755).", "HSE06 stresses of the perfect crystal, for its lattice, in the DFT code (2 atoms): 7 s on 16 vCPUs (AMD EPYC).", "HSE06 single point, with a search for lower electronic states, in the DFT code, 3 runs (216 to 253 atoms): 27 to 80 s each on one H100.", "r²SCAN electronic permittivity of the perfect crystal (2 atoms): 3 s on 16 vCPUs (AMD EPYC).", "DD-PBE0 stresses of the perfect crystal, for its lattice, in the DFT code (2 atoms): 12 s on 16 vCPUs (AMD EPYC).", "DD-PBE0 single point, with a search for lower electronic states, in the DFT code, 3 runs (252 to 253 atoms): 29 to 73 s each on one H100.", "PBEsol stresses of the perfect crystal, for its lattice, in the DFT code (2 atoms): 3 s on 16 vCPUs (AMD EPYC).", "PBEsol single point, with a search for lower electronic states, in the DFT code, 5 runs (216 to 253 atoms): 182 to 774 s each on 8 vCPUs (AMD EPYC, AMD EPYC 9755, Intel Xeon).", "HSE06 single point, with a search for lower electronic states, in the DFT code, 3 runs (217 to 252 atoms): 22 to 27 s each on one H200.", "r²SCAN band edges of the perfect crystal (2 atoms): 3 s on 16 vCPUs (AMD EPYC).", "HSE06 band edges of the perfect crystal (2 atoms): 5 s on 16 vCPUs (AMD EPYC).", "DD-PBE0 band edges of the perfect crystal (2 atoms): 5 s on 16 vCPUs (AMD EPYC).", "PBEsol band edges of the perfect crystal (2 atoms): 3 s on 16 vCPUs (AMD EPYC).", "r²SCAN relaxations of forms, paths and saddles in the DFT code, 13 runs (217 atoms): 221 to 12,190 s each on 8 vCPUs (AMD EPYC, Intel Xeon).", "r²SCAN single point, with a search for lower electronic states, in the DFT code, in which at least one calculation stopped for want of memory (217 atoms): 717 s on 8 vCPUs (Intel Xeon).", "r²SCAN single point, with a search for lower electronic states, in the DFT code (217 atoms): 20 s on one H200.", "DD-PBE0 single point, with a search for lower electronic states, in the DFT code, 3 runs (216 to 217 atoms): 27 to 37 s each on one H200.", "PBEsol single point, with a search for lower electronic states, in the DFT code, in which at least one calculation stopped for want of memory (217 atoms): 297 s on 8 vCPUs (AMD EPYC).", "PBEsol single point, with a search for lower electronic states, in the DFT code (217 atoms): 17 s on one H200."]}